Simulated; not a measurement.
{"formula": "Cr2CoC", "space_group": "Pnma", "property": "orbital make-up of the electronic states", "method": {"name": "r²SCAN, with Löwdin's projections of the states", "program": "our DFT code", "known_error": "In our tests on 61 crystals, our DFT code and VASP agreed within 0.05 eV on a centre and 1 point on a share nine times in ten, but another choice of orbitals often changes a share by 10 to 60% of itself, and typically moves a centre by 0.1 eV, or by 0.3 for an early metal's d and 0.7 for a metal's p."}, "notes": ["Our DFT code projects the states on free atoms' orbitals, made orthogonal by Löwdin's method, and our own script averages over energy, so counts and shares are approximate.", "A shell's centre is the mean energy of the middle 80% of its filled states, over all its element's atoms, and its marks are the means around their 10% and 90% points. Its count includes its share of the bonds, so a formally empty shell has one too.", "Energies are from the Fermi level, and states are counted down to −12 eV, or −17 for Cr 3d and C 2p. A shell may have gaps between its marks, so its centre is a mean and needn't be a level. Weight in a distant band can pull a mark far out, and the centre too.", "Densities of states are of both spins, and are converged to about 5%, except beside narrow peaks and in dips. Those at the Fermi level are averaged over about 0.1 eV, so beside a steep edge they take in its tail.", "The rest of the states lies in shells that aren't named, such as most elements' outer s, or in no orbital, as between the atoms. Most metals' empty p shells aren't projected on, so their neighbours' counts and shares take in part of that weight.", "The remaining notes are on the crystal's structure and ground state.", "r²SCAN puts the magnetic metals Cr, Fe and Co too low in energy beside many of their compounds, so one that has been made can seem unstable, most of all where that element is among its competing phases.", "r²SCAN can give a metal moments that are too large, or that the real one lacks, and can choose the wrong order."], "structure": {"cell": {"a": 5.188, "b": 6.698, "c": 4.606}, "sites": [["Cr", "8d", 0.1821, 0.0666, 0.1748], ["Co", "4c", 0.0405, 0.25, 0.6614], ["C", "4c", 0.3723, 0.25, 0.4772]], "relaxed_in": "r²SCAN", "starting_structure": "a calculated one, made by putting other elements into a structure from the Materials Project or the Crystallography Open Database and relaxing it with the learned potential PET-OMat"}, "values": {"filled_shells": {"Cr 3d": {"electrons_per_atom": 5.0, "centre_eV": -2.46, "lower_mark_eV": -5.6, "upper_mark_eV": -0.6}, "Co 3d": {"electrons_per_atom": 7.7, "centre_eV": -2.29, "lower_mark_eV": -4.6, "upper_mark_eV": -0.7}, "C 2p": {"electrons_per_atom": 3.5, "centre_eV": -5.18, "lower_mark_eV": -6.8, "upper_mark_eV": -2.1}}, "states_at_the_fermi_level_per_eV_per_atom": 0.4, "mean_states_per_eV_per_atom_in_ranges_from_the_fermi_level": {"−1.5 to 0 eV": 0.93, "−0.3 to 0 eV": 0.71, "0 to 0.3 eV": 0.43, "0 to 1.5 eV": 0.68}, "shares_at_the_fermi_level_percent": {"Cr 3d": 49, "Co 3d": 38, "C 2p": 6, "the rest": 6}, "states_at_the_fermi_level_per_eV_per_atom_of_its_element": {"Cr 3d": 0.39, "Co 3d": 0.6, "C 2p": 0.1}}, "ground_state": {"method": "r²SCAN", "program": "our DFT code", "energy_above_hull_meV_per_atom": 82, "magnetic_order": "antiferromagnetic"}, "notes_on_the_results": {"notes": ["Within 1.5 eV of the Fermi level the density of states, per eV and atom and averaged over about 0.1 eV, is highest (1.34) at the lower end of that range. Within 1.5 eV of the Fermi level it is lowest (0.37) at +0.05 eV."]}, "run_times": {"this_property": ["Our DFT code, r²SCAN single point with density of states (16 atoms, 336 k-points, 1,820-point k-mesh for the density of states, spin-polarised): 3.2 min on 16 vCPUs (Intel Xeon)."]}}